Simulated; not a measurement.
{"fragment": "SiI2", "formula": "SiI2", "face": "tetragonal MoSi₂(110)", "about": "Part of a network of reactions for the thermal atomic layer deposition of MoSi2 on itself. The slab was cut from the crystal at rev-vdW-DF2's lattice (a = 3.215, c = 7.867 Å), and is 6.8 Å thick, with its lowest 50% of atoms held and Mo and Si outermost. In rev-vdW-DF2 its surface energy is 8% above that of the lowest face that was tried, (112), at chemical potentials midway between those of the film's equilibria with its two neighbouring solids. In rev-vdW-DF2's tests of this slab with Cl, CO and an adatom, a finer k-mesh than the energies' moved an energy of adsorption by up to 0.005 eV (0.2%), a wider cell (where the site was the same) by 0.007 eV (0.3%), and more held layers by 0.04 eV (2.1%), where the percentages are of those energies' mean size. The film is taken to be this form of the crystal, though it may grow in another, or be amorphous.", "method": "Plane-wave PAW DFT. rev-vdW-DF2 made the structures and vibrations, from starts that learned potentials proposed, and r²SCAN+rVV10, optB88-vdW and RPBE are single points on those structures. optB88-vdW is close kin to rev-vdW-DF2, so their agreement shows little, and RPBE has no dispersion, so it binds large fragments too weakly. A star marks what is adsorbed. Each fragment is alone in its cell on a clean face, where a film that grows is crowded and rough. Energies are electronic, with no zero-point energy unless they say so. The slab is Mo28Si56, with its lowest 42 atoms held, in a cell of 1.25 nm² by 22.5 Å, with a dipole correction. Its k-mesh is 2×2 shifted for structures and 3×3 for energies, which are extrapolated from a Gaussian smearing of 0.2 eV. Each energy had a search for lower electronic states. rev-vdW-DF2's also tested for a magnet, and the other methods have spin only where it found one. Free molecules and solids were relaxed in rev-vdW-DF2 too, in cells and meshes of their own, and each method has one cutoff for them and the slab. Atoms count as bonded within 1.22 times the sum of their covalent radii plus 0.1 Å, and hollows of different stacking aren't told apart. Wavenumbers are with the slab held still, so by the reduced mass the stretch of a bond to one of its atoms is too low, by up to about half where that atom is much the lighter.", "search": "The learned potential PET-MAD relaxed 112 starts, which were made by docking it at random sites. It then tried 64 changes to the lowest. Another learned potential relaxed 144 more starts. DFT relaxed 4 of the proposed structures.", "known_errors": ["Against 9 binding energies of H, O and small molecules on Ru, Rh and Ir, derived from measurements, the mean absolute error was 0.33 eV (29% of the mean size) in rev-vdW-DF2, 0.49 (43%) in r²SCAN+rVV10, 0.33 (29%) in optB88-vdW and 0.29 (25%) in RPBE. In rev-vdW-DF2, all of them were too strong. RPBE's error is mostly that of NH₃ and two alkanes, which it binds too weakly or not at all. In rev-vdW-DF2, 7 differences between them of over 0.2 eV (0.61 on average) were 25% off, and 100% had the right sign. So rev-vdW-DF2 missed our pass mark (0.2 eV and 25%, with differences under 50% off and 85% right in sign). Trends between faces are barely tested. No measured case had a halogen, a precursor or a large ligand, or was on Mo or a compound.", "A random 75 early fragments were searched again, about three times as hard and from another seed. In rev-vdW-DF2 that found a state over 0.1 eV lower (3% of a mean formation energy) in 6 of them, by at most 0.8 eV. The larger ones among them had had about 50 to 65 starts on PET-MAD, where later ones have 112."], "first_starts_that_became_something_else_on_PET-MAD": {"SiI* + I*": 32, "2 I* + Si*": 25}, "adsorption_energy_eV": {"reaction": "SiI2(g) → SiI2*", "rev-vdW-DF2": -3.38, "r²SCAN+rVV10": -3.48, "optB88-vdW": -3.28, "RPBE": -2.09, "range": "1.39 eV, 45% of their mean size (0.20 eV without RPBE)", "signs": "agree"}, "formation_energy_eV": {"reaction": "2 HI(g) + SiH4(g) → SiI2* + 3 H2(g)", "rev-vdW-DF2": -3.47, "r²SCAN+rVV10": -3.29, "optB88-vdW": -3.41, "RPBE": -2.12, "range": "1.35 eV, 44% of their mean size (0.18 eV without RPBE)", "signs": "agree"}, "desorption": {"about": "Whole, by detailed balance with an ideal gas, assuming that every collision sticks with no barrier, on 15 sites a nm². It may react sooner. The adsorbate's atoms vibrate harmonically on a rigid slab, with imaginary modes and those under 50 cm⁻¹ raised to that, which understates the entropy of what is loosely bound.", "°C": [200, 300, 400], "rev-vdW-DF2_zero_point_change_on_adsorbing_eV": 0.02, "free_energy_of_adsorption_at_10_Pa_eV": {"rev-vdW-DF2": [-2.04, -1.77, -1.51], "r²SCAN+rVV10": [-2.13, -1.86, -1.6], "optB88-vdW": [-1.94, -1.67, -1.41], "RPBE": [-0.74, -0.48, -0.21]}, "log10_rate_constant_per_s": {"rev-vdW-DF2": [-18.0, -11.9, -7.7], "r²SCAN+rVV10": [-19.0, -12.7, -8.4], "optB88-vdW": [-17.0, -11.1, -6.9], "RPBE": [-4.2, -0.6, 2.0], "range": [14.8, 12.1, 10.4], "range_without_RPBE": [2.0, 1.6, 1.5]}}, "in_rev-vdW-DF2": {"bonded": "I to 1 Mo (×2); Si to 1 Mo and 1 Si", "bonds_to_the_slab_Å": {"I1–Mo(s)": [2.88], "Si2–Si(s)": [2.31], "Si2–Mo(s)": [2.53], "I3–Mo(s)": [2.88]}, "own_bonds_Å": {"I1–Si2": 2.8, "Si2–I3": 2.83}, "bader_charge_e": -0.36, "bader_charges_e": {"I1": -0.34, "Si2": 0.32, "I3": -0.34}, "work_function_eV": {"clean": 4.45, "with_it": 4.64}, "d_band_centre_of_the_bonded_atoms_when_clean_eV": -0.11, "largest_move_of_a_slab_atom_Å": 0.12, "wavenumbers_cm-1": "33 42 61 61 87 99 139 203 297", "poses_and_their_eV_above_it_on_the_structures_mesh": [["I to 1 Mo (×2); Si to 1 Mo and 1 Si", 0.0], ["I to 1 Mo (×2); Si to 2 Mo and 2 Si", 0.01]], "structure_Å": "I1 0.00 0.00 2.74; Si2 -2.01 -1.78 1.93; I3 -0.79 -4.21 2.74; Mo(s) 0.70 0.02 -0.05; Si(s) -0.87 -2.03 -0.06; Mo(s) -3.58 -1.50 -0.03; Mo(s) -0.17 -4.51 -0.05"}, "doubts": ["Some of these results are doubtful; see the notes after them."], "notes_on_the_results": {"doubts": ["In DFT 1 of its 4 starts didn't stay whole, and the lowest of those became SiI* + I*, so this minimum may be a high and short-lived one, whose energy is no guide to how strongly the face binds it."]}, "run_times": ["a search for a fragment's poses with the learned potential PET-MAD (87 atoms): 373 s on 16 vCPUs (AMD EPYC).", "relaxations with a learned potential, and not DFT (87 atoms): 17 s on one shared H100.", "rev-vdW-DF2 relaxation of a slab, 5 runs (84 to 87 atoms): 23 to 169 s each on 16 vCPUs (AMD EPYC).", "rev-vdW-DF2 single point on a slab, with a search for lower electronic states, 4 runs (84 to 87 atoms): 35 to 324 s each on 16 vCPUs (AMD EPYC, Intel Xeon).", "r²SCAN+rVV10 single point on a slab, with a search for lower electronic states, 2 runs (84 to 87 atoms): 205 to 251 s each on 16 vCPUs (Intel Xeon).", "optB88-vdW single point on a slab, with a search for lower electronic states, 2 runs (84 to 87 atoms): 54 to 63 s each on 16 vCPUs (AMD EPYC, Intel Xeon).", "RPBE single point on a slab, with a search for lower electronic states, 2 runs (84 to 87 atoms): 32 to 101 s each on 16 vCPUs (AMD EPYC, Intel Xeon).", "rev-vdW-DF2 force constants of an adsorbate by finite differences in the DFT code (87 atoms): 171 s on 16 vCPUs (AMD EPYC)."]}